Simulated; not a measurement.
{"step": "cyclo[CH(SiI3)CHCHCHCH]* → cyclo[CH(SiI2)CHCHCHCH]* + I*", "face": "C54-TiSi₂(111)", "about": "Part of a network of reactions for the thermal atomic layer deposition of TiSi2 on itself. The slab was cut from the crystal at rev-vdW-DF2's lattice (a = 4.805, b = 8.267, c = 8.541 Å), and is 6.9 Å thick, with its lowest 42% of atoms held and Si outermost. In rev-vdW-DF2 it had the lowest surface energy of 26 endings of 9 low-index faces that aren't polar, each in its smallest cell, at chemical potentials midway between those of the film's equilibria with its two neighbouring solids. In rev-vdW-DF2's tests of this slab with Cl, CO and an adatom, a finer k-mesh than the energies' moved an energy of adsorption by up to 0.01 eV (1.1%), a wider cell (where the site was the same) by 0.006 eV (0.5%), and more held layers by 0.04 eV (3.5%), where the percentages are of those energies' mean size. The film is taken to be this form of the crystal, though it may grow in another, or be amorphous.", "method": "Plane-wave PAW DFT in our DFT code. rev-vdW-DF2 made the structures and vibrations, from starts that learned potentials proposed, and r²SCAN+rVV10, optB88-vdW and RPBE are single points on those structures. optB88-vdW is close kin to rev-vdW-DF2, so their agreement shows little, and RPBE has no dispersion, so it binds large fragments too weakly. A star marks what is adsorbed. Each fragment is alone in its cell on a clean face, where a film that grows is crowded and rough. Energies are electronic, with no zero-point energy unless they say so. The slab is Ti24Si48, with its lowest 30 atoms held, in a cell of 1.36 nm² by 25 Å, with a dipole correction. Its k-mesh is 2×2 shifted for structures and 3×3 for energies, which are extrapolated from a Gaussian smearing of 0.2 eV. Each energy had a search for lower electronic states. rev-vdW-DF2's also tested for a magnet, and the other methods have spin only where it found one. Wavenumbers are with the slab held still, so by the reduced mass the stretch of a bond to one of its atoms is too low, by up to about half where that atom is much the lighter. Reactants and products are each at their lowest found, and apart, from runs that aren't among those timed here. For a metal complex that any cycle doses, a whole silane, H2, O2, O3 and N2O, that is only among the forms in which it lands from the gas. Free molecules and solids were relaxed in rev-vdW-DF2 too, in cells and meshes of their own, and each method has one cutoff for them and the slab. Atoms count as bonded within 1.22 times the sum of their covalent radii plus 0.1 Å, and hollows of different stacking aren't told apart.", "search": "The learned potential PET-MAD began 18 scans and 40 guesses with the bonds half made, and refined the lowest, which it also tried at 24 other places. Another learned potential climbed from 32 copies of the lowest tops. DFT tried 3 of the lowest paths, and a lower one may exist. Moves between sites and conformers are taken to be faster than the step. One calculator jumped between all these structures, which is the likely cause of any warning on its trajectory's energy.", "known_errors": ["Against 15 barriers of small molecules on Ru, Rh, Ir and NiAl, derived from measurements (three are those of functionals that match molecular beams, one of them RPBE), the mean absolute error was 0.41 eV (46% of the mean size) in rev-vdW-DF2, 0.50 (55%) in r²SCAN+rVV10, 0.35 (39%) in optB88-vdW and 0.16 (18%) in RPBE. On average rev-vdW-DF2 put the 7 from the gas 0.56 eV (77%) too low, the 5 splittings on the surface 0.29 eV (31%) too low and the 3 recombinations 0.28 eV (22%) too high. In rev-vdW-DF2, 29 differences between them of over 0.2 eV (0.87 on average) were 58% off, and 86% had the right sign. So rev-vdW-DF2 missed our pass mark (0.2 eV and 25%, with differences under 50% off and 85% right in sign). RPBE met it. Trends between faces are barely tested. No measured case had a halogen, a precursor or a large ligand, or was on Mo or a silicide.", "A random 162 steps were searched again on PET-MAD alone, about three times as hard and from another seed. In rev-vdW-DF2 its top was over 0.1 eV lower (about 14% of a typical barrier) in 24, and that much higher in 11. Only 10 of the lower ones were converged saddles that lead to the products, and those were at most 0.5 eV lower.", "As a test of the program alone, VASP made r²SCAN+rVV10 single points on the same structures for 1099 steps of smaller fragments without spin. Its barriers differed from our DFT code's by a mean 0.004 eV (0.6% of their mean size), and by at most 0.03."], "outcome": "The top is a saddle that was converged on DFT's forces, with a negative curvature along its mode. DFT relaxations from its two sides gave the structures before and after it. Those could stop at 0.05 eV/Å, so either may be a shelf and no true minimum.", "top_above_the_reactants_eV": {"r²SCAN+rVV10": 0.89, "optB88-vdW": 0.67, "RPBE": 0.66}, "top_above_the_free_molecule_eV": {"r²SCAN+rVV10": -0.09, "optB88-vdW": -0.46, "RPBE": 1.15, "signs": "differ, but only by RPBE's"}, "reaction_energy_eV": {"rev-vdW-DF2": -1.04, "r²SCAN+rVV10": -0.9, "optB88-vdW": -0.92, "RPBE": -0.75, "range": "0.29 eV, 32% of their mean size (0.14 eV without RPBE)", "signs": "agree"}, "rates": {"about": "By transition-state theory, at kT/h over the highest in free energy of the top and the two sides, with no tunnelling, diffusion or count of equivalent paths. Where two fragments meet, a constant is per site, and is to be multiplied by both coverages. The adsorbate's atoms vibrate harmonically on a rigid slab, with imaginary modes and those under 50 cm⁻¹ raised to that, which understates the entropy of what is loosely bound.", "°C": [200, 300, 400], "forward": {"rev-vdW-DF2_zero_point_change_to_the_top_eV": -0.04, "rev-vdW-DF2_prefactor_over_the_top_at_300_°C_per_s": "7.4e+13", "log10_rate_constant_per_s": {"rev-vdW-DF2": [7.4, 8.6, 9.5], "r²SCAN+rVV10": [4.7, 6.4, 7.6], "optB88-vdW": [7.0, 8.3, 9.2], "RPBE": [7.1, 8.4, 9.3], "range": [2.7, 2.2, 1.9], "range_without_RPBE": [2.7, 2.2, 1.9]}}, "backward": {"rev-vdW-DF2_zero_point_change_to_the_top_eV": -0.01, "rev-vdW-DF2_prefactor_over_the_top_at_300_°C_per_s": "2.8e+12", "log10_rate_constant_per_s": {"rev-vdW-DF2": [-5.3, -2.2, 0.0], "r²SCAN+rVV10": [-6.5, -3.2, -0.9], "optB88-vdW": [-4.4, -1.4, 0.7], "RPBE": [-2.4, 0.2, 2.0], "range": [4.1, 3.4, 2.9], "range_without_RPBE": [2.1, 1.8, 1.6]}}, "from_the_gas": {"about": "Of an ideal gas that is trapped at every collision, and then either leaves or takes this step, on 15 sites a nm².", "collisions_per_site_and_s_at_10_Pa": [3700.0, 3400.0, 3100.0], "log10_chance_per_collision": {"rev-vdW-DF2": [-2.5, -3.0, -3.3], "r²SCAN+rVV10": [-5.2, -5.2, -5.2], "optB88-vdW": [-1.4, -2.0, -2.5], "RPBE": [-18.4, -16.1, -14.5], "range": [17.0, 14.1, 12.0], "range_without_RPBE": [3.8, 3.2, 2.7]}}}, "in_rev-vdW-DF2": {"apart": {"cyclo[CH(SiI3)CHCHCHCH]*": "C to 1 Si (×2)", "I*": "I to 1 Si and 1 Ti", "cyclo[CH(SiI2)CHCHCHCH]*": "Si to 1 Si and 1 Ti; I to 1 Si"}, "along_the_path": {"before": {"eV_against_the_top_on_the_structures_mesh": -0.43, "parting_I1–Si2_Å": 2.53, "bonded": "I to 1 Ti"}, "top": {"eV_against_the_top_on_the_structures_mesh": 0.0, "parting_I1–Si2_Å": 3.13, "bonded": "I to 1 Si and 1 Ti; C to 1 Si"}, "after": {"eV_against_the_top_on_the_structures_mesh": -0.07, "parting_I1–Si2_Å": 3.82, "bonded": "I to 1 Si and 1 Ti; I to 1 Si; C to 1 Si"}}, "at_the_top": {"bonds_to_the_slab_Å": {"I1–Si(s)": [2.92], "I1–Ti(s)": [3.0], "C13–Si(s)": [2.26]}, "own_bonds_Å": {"I1–Si2": 3.13, "Si2–I3": 2.52, "Si2–I4": 2.59, "Si2–C5": 2.04, "C5–C7": 1.46, "C7–C9": 1.39, "C9–C11": 1.41, "C5–C13": 1.49, "C11–C13": 1.42}, "bader_charge_e": -0.58, "bader_charges_e": {"I1": -0.34, "Si2": 1.13, "I3": -0.42, "I4": -0.41, "C5": -0.47, "C7": -0.05, "C9": -0.02, "C11": -0.04, "C13": -0.24}, "work_function_eV": {"clean": 4.68, "with_it": 4.98}, "d_band_centre_of_the_bonded_atoms_when_clean_eV": 1.13, "largest_move_of_a_slab_atom_Å": 0.15, "wavenumbers_cm-1": "22i 16 23 25 32 40 61 64 73 77 85 113 161 179 184 269 321 338 539 612 739 782 800 821 867 905 912 982 1013 1054 1056 1088 1215 1269 1324 1398 1446 2930 3079 3116 3128 3141", "structure_Å": "I1 0.00 0.00 1.98; Si2 -0.91 -2.51 3.60; I3 -0.63 -3.55 5.88; I4 -3.40 -1.88 3.29; C5 -0.83 -4.03 2.25; H6 -1.11 -3.40 1.39; C7 -1.78 -5.07 2.62; H8 -2.86 -4.94 2.63; C9 -1.09 -6.21 3.01; H10 -1.54 -7.13 3.39; C11 0.29 -6.00 2.81; H12 1.08 -6.71 3.05; C13 0.49 -4.73 2.22; H14 1.44 -4.20 2.25; Ti(s) -0.93 0.03 -0.87; Si(s) 0.31 2.20 0.08; Si(s) 0.48 -5.43 0.07"}}, "notes": ["cyclo[CH(SiI3)CHCHCHCH]* is taken as it lands from the gas, with no full bond from its Si to the slab. A form with one may be much lower, and may be the one in which it lands on another face.", "In RPBE the reactant lies above the free molecule at this structure, so that method's rates here mean little."], "run_times": ["a search for a fragment's poses with the learned potential PET-MAD (86 atoms): 823 s on 16 vCPUs (AMD EPYC).", "a search for a step's saddles with the learned potential PET-MAD (86 atoms): 592 s on 16 vCPUs (Intel Xeon).", "rev-vdW-DF2 search for a saddle and its ends in our DFT code, with the learned potential PET-MAD choosing the steps, 2 runs (86 atoms): 257 to 825 s each on 16 vCPUs (AMD EPYC).", "rev-vdW-DF2 relaxation of a slab in our DFT code (72 atoms): 25 s on 16 vCPUs (AMD EPYC).", "rev-vdW-DF2 single point on a slab in our DFT code, with a search for lower electronic states, 3 runs (72 to 86 atoms): 14 to 304 s each on 16 vCPUs (AMD EPYC).", "r²SCAN+rVV10 single point on a slab in our DFT code, with a search for lower electronic states, 2 runs (72 to 86 atoms): 85 to 108 s each on 16 vCPUs (AMD EPYC).", "optB88-vdW single point on a slab in our DFT code, with a search for lower electronic states, 2 runs (72 to 86 atoms): 27 to 61 s each on 16 vCPUs (AMD EPYC).", "RPBE single point on a slab in our DFT code, with a search for lower electronic states, 2 runs (72 to 86 atoms): 19 to 50 s each on 16 vCPUs (AMD EPYC).", "searches for saddles and their ends with a learned potential, and not DFT (86 atoms): 23 s on one shared H100.", "rev-vdW-DF2 force constants of an adsorbate by finite differences in our DFT code, 3 runs (86 atoms): 274 to 450 s each on 16 vCPUs (AMD EPYC)."]}